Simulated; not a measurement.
{"formula": "Nb2O5", "space_group": "C2/m", "property": "lattice thermal conductivity", "of": {"temperature_K": 600}, "method": {"name": "the phonons' Boltzmann equation with three-phonon, four-phonon and isotope scattering, and wave-like tunnelling between branches, on forces from r²SCAN", "program": "The DFT code, phono3py 4.13 and FourPhonon 1.3, with our own scripts for the force constants", "known_error": "In our test of r²SCAN near 300 K on 7 crystals with such strongly damped phonons, it was typically a factor of 1.4 from the measured value, and mostly too low."}, "notes": ["The conductivity is a mean over directions, for the perfect lattice as it is at 0 K, whether or not that survives to this temperature.", "The force constants were fitted to the forces in 206 randomly displaced supercells, with Born charges found by perturbation theory with r²SCAN.", "The strongest bonds set the cubic forces' share, which says little of a loosely held atom.", "The carriers' medians are weighted by the heat that each mode carries, and that of the free path needn't be the product of the other two. These medians follow whichever modes still carry the heat, so more scattering can raise them.", "Branches are counted from the lowest at each wavevector.", "The phonons' mesh has 1,690 wavevectors, and a listed mode's share of the heat is that of all its equivalent wavevectors together. The modes nearest Γ also stand for the longer waves that the mesh misses, so their shares, and those of the lowest frequencies, depend on the mesh. The four-phonon rates are sampled at random, so the lifetime and share of a mode that is scattered mostly that way can be far off.", "Tunnelling between branches is in the conductivity, and is left out of the shares of the heat and of the medians. Tunnelling isn't calculated again for any figure in grains, with one isotope or without four-phonon scattering.", "The grains' walls are taken to scatter every phonon.", "Wavevectors q are in the reciprocal axes of the conventional cell.", "The remaining notes are on the crystal's structure and ground state.", "The gap in r²SCAN is typically 20 to 30% too narrow, by our tests."], "caution": "Some of these results are doubtful; see the notes after them.", "structure": {"cell": {"a": 12.895, "b": 3.824, "c": 3.983, "beta": 90.7}, "sites": [["Nb", "4i", 0.1463, 0, 0.0664], ["O", "2a", 0, 0, 0], ["O", "4i", 0.1487, 0, 0.512], ["O", "4i", 0.3152, 0, 0.996]], "relaxed_in": "r²SCAN", "starting_structure": "a calculated one from the Materials Project"}, "values": {"conductivity_W_per_m_K": 4.8, "conductivity_by_axis_W_per_m_K": {"a": 3.7, "b": 5.3, "c": 5.4}, "isotopically_pure_conductivity_W_per_m_K": 4.8, "conductivity_in_100_nm_grains_W_per_m_K": 4.1, "lattice_thermal_diffusivity_mm2_per_s": 1.8, "isochoric_heat_capacity_MJ_per_m3_K": 2.7, "heat_carriers": {"median_free_path_nm": 7.8, "median_speed_km_per_s": 3.4, "median_lifetime_ps": 2.2, "percent_of_heat_capacity_that_carries_half_the_heat": 2.2}, "frequency_below_which_heat_is_carried_cm-1": {"50%": 93, "90%": 458}, "percent_of_heat_by_frequency_cm-1": {"0 to 100": 54, "100 to 200": 19, "200 to 300": 9, "300 to 400": 5, "400 to 500": 3, "500 to 600": 2, "600 to 700": 2, "700 to 800": 1, "over 800": 4}, "percent_of_heat_by_branch": {"1": 27, "2": 25, "3": 14, "4": 3, "5": 2, "6": 4, "7 to 21": 25}, "modes_that_carry_the_most_heat": [{"branch": 2, "at": "q = (0, 1/13, 0)", "equivalent_wavevectors": 2, "frequency_cm-1": 21, "speed_km_per_s": 3.1, "lifetime_ps": 84, "percent_of_heat": 2.1}, {"branch": 2, "at": "q = (1/5, 0, 0)", "equivalent_wavevectors": 2, "frequency_cm-1": 19, "speed_km_per_s": 3.6, "lifetime_ps": 78, "percent_of_heat": 1.8}, {"branch": 1, "at": "q = (0, 0, 1/13)", "equivalent_wavevectors": 2, "frequency_cm-1": 21, "speed_km_per_s": 3.1, "lifetime_ps": 68, "percent_of_heat": 1.5}, {"branch": 2, "at": "q = (0, 0, 1/13)", "equivalent_wavevectors": 2, "frequency_cm-1": 22, "speed_km_per_s": 3.3, "lifetime_ps": 55, "percent_of_heat": 1.4}, {"branch": 1, "at": "q = (1/5, 1/13, 0)", "equivalent_wavevectors": 4, "frequency_cm-1": 28, "speed_km_per_s": 3.3, "lifetime_ps": 32, "percent_of_heat": 1.4}, {"branch": 1, "at": "q = (1/5, 0, 0)", "equivalent_wavevectors": 2, "frequency_cm-1": 12, "speed_km_per_s": 2.3, "lifetime_ps": 140, "percent_of_heat": 1.2}, {"branch": 1, "at": "q = (0, 1/13, 1/13)", "equivalent_wavevectors": 4, "frequency_cm-1": 28, "speed_km_per_s": 3.3, "lifetime_ps": 27, "percent_of_heat": 1.2}, {"branch": 3, "at": "q = (1/5, 1/13, 0)", "equivalent_wavevectors": 4, "frequency_cm-1": 63, "speed_km_per_s": 7.0, "lifetime_ps": 5.6, "percent_of_heat": 1.1}], "heat_capacity_weighted_anharmonic_linewidth_percent_of_frequency": 6.1, "cubic_forces_at_classical_thermal_displacements_percent_of_harmonic": 20, "four_phonon_percent_of_heat_carrying_phonons_scattering": 16, "tunnelling_percent_of_conductivity": 13}, "ground_state": {"method": "r²SCAN", "program": "dft", "energy_above_hull_meV_per_atom": 8, "magnetic_order": "none"}, "notes_on_the_results": {"notes": ["The conductivity would be 20% higher without four-phonon scattering, and 2% lower in the relaxation-time approximation.", "Our own correction for the longest sound waves, which phono3py's mesh samples poorly, gives 8% of the conductivity.", "At 600 K its phonons are strongly damped. Heat then also shifts their frequencies, which is left out, and can change the value by a third or more.", "A separate calculation of its harmonic spectrum, by frozen waves, found no imaginary mode at its own wavevectors.", "The remaining notes are on the crystal's structure and ground state.", "The crystal lies 8 meV per atom above another structure of this formula, a measured one (COD 1528678) in space group C2/c."]}, "run_times": {"this_property": ["Drawing of randomly displaced supercells: 2 s on 4 vCPUs (AMD EPYC).", "r²SCAN single point, 192 runs: from 9 s (21 atoms, 12 k-points) to 38 s (35 atoms, 15 k-points) on 4 vCPUs (AMD EPYC), summing to 56 min.", "r²SCAN single point, 18 runs: from 7 s (28 atoms, 3×3×3 k-mesh) to 14 s (35 atoms, 24 k-points) on 16 vCPUs (AMD EPYC), summing to 2.8 min.", "r²SCAN DFPT permittivity and Born charges with their ground state (7 atoms, 100 k-points, 100-point k-mesh for the density and further k-points of its own for the field's response): 14 s on 16 vCPUs (AMD EPYC).", "phono3py and FourPhonon, phonon Boltzmann transport with three-phonon scattering and randomly sampled four-phonon processes, after a fit of force constants to given forces (7 atoms, 1,690 three-phonon q-points): 5.0 min on 16 vCPUs (AMD EPYC).", "Together these used 5.9 vCPU-hours."]}}